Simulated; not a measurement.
{"formula": "Pb2ZrTiO6", "space_group": "I4mm", "property": "point defect", "of": {"defect": "O vacancy", "site": ["O", "2a", 0, 0, 0.4527]}, "method": {"name": "HSE06 supercell at one k-point, with the atoms relaxed from where r²SCAN left them after a search in PBEsol, and corrected for its size, with r²SCAN's changes of energy in a larger supercell of 130 atoms", "program": "VASP 6.6.1, with our DFT code for the band gap and the permittivities, and pydefect 0.10.1 for the correction", "known_error": "Seven anion vacancies' levels were 0.5 eV from measured ones on average; those tests had no larger supercell and no relaxation in the hybrid."}, "notes": ["An element's sites are numbered in the order in which the structure lists them.", "In such a compound of Pb and Ti, HSE06's gap may be too wide as well as too narrow, and the levels' depths err with it.", "The remaining notes are on the crystal's structure and ground state.", "The gap in r²SCAN is typically 20 to 30% too narrow, by our tests."], "caution": "Some of these results are doubtful; see the notes after them.", "values": {"host_band_gap_eV": 3.44, "stable_charges": [2, 0], "further_charges_may_be_stable": true, "transition_levels": [{"charges": "+2/0", "above_valence_band_eV": 2.92, "below_conduction_band_eV": 0.52}]}, "structure": {"cell": {"a": 5.679, "c": 8.428}, "sites": [["Pb", "4b", 0, 0.5, 0], ["Zr", "2a", 0, 0, 0.2235], ["Ti", "2a", 0, 0, 0.7208], ["O", "2a", 0, 0, 0.4527], ["O", "2a", 0, 0, 0.9351], ["O", "8c", 0.2427, 0.2427, 0.6829]], "relaxed_in": "r²SCAN", "starting_structure": "an ordered model of a disordered alloy, made by putting other elements into a structure from the Materials Project or the Crystallography Open Database and relaxing it with the learned potential PET-OMat"}, "ground_state": {"method": "r²SCAN", "program": "our DFT code", "energy_above_hull_meV_per_atom": 31, "magnetic_order": "none"}, "notes_on_the_results": {"notes": ["Charges from +2 to 0 were calculated, in a supercell of 60 atoms whose images lie 9.9 Å apart. There, at one mean-value k-point, away from Γ, VASP relaxed 19 defect structures with PBEsol, and then, with r²SCAN, the best at each charge that the defect held. A relaxation stops, often at its first step in the second functional, once it is predicted to gain under 4 meV more in the first or 8 meV in the second, and that gain is counted. One that runs out of steps may have up to 50 meV left. The size correction (after Kumagai and Oba) uses a static permittivity taken as 25 to over 200 by axis. In our DFT code's perturbation theory with r²SCAN a polar vibration is too near zero in frequency to fix the permittivity, and that vibration is taken as real and very soft. Each of three sites of O had its own search through the charges. The numbers here are for the site O1, on which the defect costs least in r²SCAN, to within 0.1 eV, in mid-gap.", "VASP then relaxed the perfect cell and four of the defect's structures in HSE06, on the same lattice. The perfect cell's atoms moved by up to 0.02 Å, which gained 0.05 eV, and the defect's structures were given the same moves beforehand. The valence-band top is the perfect cell's highest level, moved by r²SCAN's step from its k-point to the true top. The gap of 3.44 eV is HSE06's by our DFT code on r²SCAN's structure, plus the 0.04 eV by which relaxing widened it at the cell's k-point. These values leave out spin–orbit coupling, which narrows the ground state's gap by 0.06 eV.", "With r²SCAN, VASP also relaxed the states that are stable or nearly so in a larger supercell, of 130 atoms whose images lie 12.7 Å apart, and corrected them likewise. That changed their energies by +0.01 eV at +2, +0.01 eV at +1 and +0.07 eV at 0. HSE06 wasn't run in that cell, and its energies at those charges are given the same changes.", "As the Fermi level rises through the gap, the defect's charge goes from +2 to 0. (+2/0) lies 2.92 eV above the valence-band top and 0.52 eV below the conduction-band bottom. It takes more than one electron at once (negative U), and there the charge +1 lies 0.22 eV higher. No negative state was found to be stable in the gap.", "Counting from the valence-band top, the study from r²SCAN's energies, in HSE06's gap of 3.40 eV on r²SCAN's structure, has (+2/0) at 2.86 eV.", "At a charge of +2, its nearest Zr (at first 1.91 Å away) moves about 0.5 Å outwards, and its nearest Ti (at first 2.28 Å away) moves about 0.1 Å outwards. At a charge of 0, its nearest Zr (at first 1.91 Å away) moves about 0.4 Å outwards, and its nearest Ti (at first 2.28 Å away) moves about 0.1 Å outwards.", "The defect's own relaxation in HSE06 gained 0.02 eV at +2, 0.03 eV at +1 and 0.03 eV at 0.", "The following capture's numbers are only for information, and aren't settled, since one of its two states isn't counted as stable. At a charge of 0 the defect can capture a hole from the valence-band top, which frees 2.70 eV. The atoms then move, by 7.7 amu^½ Å in mass-weighted distance, and give 0.78 eV to phonons, so the emission peaks at 1.92 eV. Of that relaxation, 0.32 eV is the correction for the cell's size, mostly for the ions' polarisation beyond it. The motion and its forces are only those within the cell. By the forces that set off that motion, the phonons' mean energy is 40 meV, and so the Huang–Rhys factor is 20. That makes the band 0.42 eV wide at half its height in the cold, and 0.52 eV at 300 K. The two states' parabolas cross 1.2 eV up, which is the classical barrier to capture without light. Any error in HSE06's gap passes into these energies. This capture is at the level (+1/0), 2.70 eV above the valence-band top and 0.74 eV below the conduction-band bottom. That isn't among the levels above, since the state at a charge of +1 misses being stable by 0.22 eV where it comes nearest. In that state, with one unpaired electron and 38% of the atoms' spin on one Pb and one Zr, its nearest Zr (at first 1.91 Å away) moves about 0.45 Å outwards, and its nearest Ti (at first 2.28 Å away) moves about 0.1 Å outwards.", "No run was made at a negative charge, since the search stops where PBEsol shows no level of the defect's own for more electrons, so such a state isn't ruled out.", "The levels on the other sites are only for information, and are from r²SCAN's energies in the first supercell, counted from HSE06's valence-band top. On O2 it costs 0.07 eV more in mid-gap, and has (+2/0) at 2.81 eV. On O3 it costs 0.58 eV more in mid-gap, and has (+2/0) at 2.60 eV.", "The remaining notes are on the crystal's structure and ground state.", "Another structure of this formula, one from the Materials Project in space group P4mm, lies 10 meV per atom below the crystal."]}, "run_times": {"this_property": ["Our DFT code, HSE06 single point with band energies (10 atoms, 75 k-points, bands at 5 k-points): 39 s on 16 vCPUs (AMD EPYC).", "Our DFT code, r²SCAN single point with band energies (10 atoms, 5×5×5 k-mesh, bands at 4 k-points): 8 s on 4 vCPUs (AMD EPYC).", "Our DFT code, r²SCAN DFPT Γ-point phonons, permittivity and Born charges with their ground state (10 atoms, 75 k-points, 75-point k-mesh for the density and further k-points of its own for the field's response): 17 s on 16 vCPUs (AMD EPYC).", "Our DFT code, r²SCAN DFPT Γ-point phonons with their ground state (10 atoms, 7×7×7 k-mesh): 32 s on 16 vCPUs (AMD EPYC).", "pydefect, finite-size charge corrections, 35 runs: 2 to 7 s each on 4 vCPUs, summing to 1.8 min.", "Its runs, timed or not, include those on the perfect crystal, and the semilocal search for the defect's structures."]}}